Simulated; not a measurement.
{"formula": "Sr3Ga2ZrO8", "space_group": "P-3m1", "property": "elastic stiffness", "method": {"name": "r²SCAN, from the stresses under small strains with the atoms relaxed, at 0 K", "program": "dft", "known_error": "In our tests of r²SCAN on semiconductors and insulators without moments, the bulk modulus was typically 6% from the measured one (167 crystals), and the shear modulus 4%, mostly too high (57)."}, "notes": ["The remaining notes are on the crystal's structure and ground state.", "The gap in r²SCAN is typically 20 to 30% too narrow, by our tests."], "caution": "Some of these results are doubtful; see the notes after them.", "values": {"bulk_modulus_GPa": null, "shear_modulus_GPa": null, "young_modulus_GPa": null, "poisson_ratio": null, "elastically_stable": null, "elastic_constants_GPa": null, "density_g_per_cm3": 5.11}, "structure": {"cell": {"a": 5.705, "c": 7.162}, "sites": [["Sr", "1a", 0, 0, 0], ["Sr", "2d", "1/3", "2/3", 0.3552], ["Ga", "2d", "1/3", "2/3", 0.7971], ["Zr", "1b", 0, 0, 0.5], ["O", "2d", "1/3", "2/3", 0.042], ["O", "6i", 0.1672, 0.8328, 0.6744]], "relaxed_in": "r²SCAN", "starting_structure": "a calculated one from the Alexandria database"}, "ground_state": {"method": "r²SCAN", "program": "dft", "energy_above_hull_meV_per_atom": 79, "magnetic_order": "none"}, "notes_on_the_results": {"notes": ["A strain of about 1% moves atoms by up to 0.34 Å, too far for the stresses to be taken as linear in it, so there are no reliable elastic constants. The crystal is very soft along that motion, or unstable. Atoms of the site O2, counting that element's sites in the structure's order, move furthest, one of them roughly along [011], under the strain ε₁ = +0.3%, ε₂ = +0.8%, ε₆ = +0.9% (x along a and y in the plane of a and b).", "A linear fit to the stresses all the same gives, in GPa, C₁₁ = 101, C₁₂ = 146, C₁₃ = 61.2, C₃₃ = 212, C₄₄ = 32.0, C₁₄ = 31.4 (atoms relaxed under strains of about 1%, x along a and y in the plane of a and b). By those the crystal would be mechanically unstable, but such a fit can't show that it is. These numbers may be far off, and don't count as results."]}, "run_times": {"this_property": ["r²SCAN relaxation in a fixed cell for the elastic constants, 4 runs (14 atoms, 100 k-points): from 17 s (7 steps) to 21 s (5 steps) on 16 vCPUs (AMD EPYC), summing to 80 s."]}}